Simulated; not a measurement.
{"formula": "Cs4HTeI", "space_group": "I4mm", "property": "Bader charges", "method": {"name": "r²SCAN+rVV10, with Bader's analysis of the density", "program": "our DFT code", "known_error": "In our tests on over 100 crystals, our DFT code's and VASP's mean charges of an element differed by 0.01 e in the median, and by about 0.3 e at most, in perchlorates, where our DFT code's match a calculation with all the electrons."}, "notes": ["Sites are numbered by element in the order of the structure's list, and are given only where an element's atoms differ by 0.05 e or more.", "A Bader charge is not an oxidation state: in a salt it's usually smaller, and in an alloy it also counts how the atoms share the space.", "Our own script averages the atoms' charges, and gives any maximum of the density on a bond between two like atoms of a non-metal or metalloid to those atoms.", "The values leave out spin–orbit coupling.", "The remaining notes are on the crystal's structure and ground state.", "The gap in r²SCAN+rVV10 is typically 20 to 30% too narrow, by our tests.", "With spin–orbit coupling a gap in r²SCAN+rVV10 is usually too narrow, so it needn't be nearer the real one than the gap without."], "structure": {"cell": {"a": 5.673, "c": 19.965}, "sites": [["Cs", "2a", 0, 0, 0], ["Cs", "2a", 0, 0, 0.3467], ["Cs", "4b", 0, 0.5, 0.1614], ["H", "2a", 0, 0, 0.1948], ["Te", "2a", 0, 0, 0.5337], ["I", "2a", 0, 0, 0.806]], "relaxed_in": "r²SCAN+rVV10", "starting_structure": "a calculated one from the Alexandria database"}, "values": {"mean_charges_e": {"Cs": 0.76, "H": -0.75, "Te": -1.47, "I": -0.82}, "charges_of_unlike_sites_e": {"Cs1": 0.77, "Cs2": 0.79, "Cs3": 0.73}, "mean_basin_volumes_Å3": {"Cs": 41.3, "H": 16.9, "Te": 66.5, "I": 63.2}}, "ground_state": {"method": "r²SCAN+rVV10", "program": "our DFT code", "energy_above_hull_meV_per_atom": 36, "magnetic_order": "none"}, "notes_on_the_results": {"notes": ["The basins leave out 3% of the cell, where the density is under 0.001 electrons per bohr³."]}, "run_times": {"this_property": ["Our DFT code, r²SCAN+rVV10 single point with Bader charges (7 atoms, 147 k-points): 34 s on 4 vCPUs (Intel Xeon)."]}}